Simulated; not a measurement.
{"formula": "NiPdPtSn", "space_group": "P4/nmm", "property": "Mössbauer parameters", "of": {"nucleus": "119Sn"}, "method": {"name": "r²SCAN", "program": "dft", "known_error": "In our tests its isomer shifts missed 27 measured ones by 0.12 mm/s on average, and its splittings were typically a quarter off, and too large for tin(II)."}, "notes": ["The parameters are for atoms at rest. Velocities are for the γ ray of 23.87 keV. The splitting has the sign of eQVzz, for the excited level's tabulated quadrupole moment Q of −132 mb (Stone, IAEA, INDC(NDS)-0833, 2021).", "The isomer shift is against CaSnO₃ or SnO₂, from the density at the nucleus by a straight line that is fitted to the measured shifts of 27 sites. How well it ranks similar crystals hasn't been tested.", "Spin–orbit coupling is left out, which can move the gradients at and beside Pt and Sn. In our tests it moved some heavy elements' by next to nothing, and Bi's in Bi₂Se₃ by over half."], "values": {"sites": {"Sn": {"isomer_shift_mm_per_s": 1.32, "quadrupole_splitting_mm_per_s": 0.1, "Vzz_1e21_V_per_m2": -1.25, "asymmetry": 0, "Vzz_axis": "along c"}}}, "structure": {"origin_choice": 2, "cell": {"a": 4.024, "c": 7.437}, "sites": [["Ni", "2a", 0.75, 0.25, 0], ["Pd", "2b", 0.75, 0.25, 0.5], ["Pt", "2c", 0.25, 0.25, 0.2232], ["Sn", "2c", 0.25, 0.25, 0.761]], "relaxed_in": "r²SCAN", "starting_structure": "a calculated one from the Alexandria database"}, "ground_state": {"method": "r²SCAN", "program": "dft", "energy_above_hull_meV_per_atom": 89, "magnetic_order": "none"}, "notes_on_the_results": {"notes": ["At Sn, a coarser mesh of k-points changes the quadrupole splitting by 0.01 mm/s.", "By Löwdin's projections, Sn's valence shell holds 1.38 s and 2.83 p electrons, of which the p orbital along the axis of Vzz holds 0.97 electrons, and the two across it 0.93 each on average. These counts move charge from anions to cations, so they compare only between sites with like neighbours, and to about 0.03 electron. In our tests an imbalance of under 0.2 electron followed the gradient poorly. In a few test crystals an s electron was worth about +3.6 mm/s of shift, and a p electron −0.4."]}, "run_times": {"this_property": ["r²SCAN single point with electric field gradients (8 atoms, 3,200 k-points): 13 s on 16 vCPUs (AMD EPYC).", "r²SCAN single point with electric field gradients (8 atoms, 1,452 k-points): 64 s on 4 vCPUs (Intel Xeon).", "r²SCAN single point (8 atoms, 720 k-points): 41 s on 4 vCPUs (Intel Xeon).", "Together these used 10 vCPU-minutes."]}}